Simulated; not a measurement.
{"formula": "Pb2SbBr", "space_group": "R-3m", "property": "Bader charges", "method": {"name": "r²SCAN+rVV10, with Bader's analysis of the density", "program": "our DFT code", "known_error": "In our tests on over 100 crystals, our DFT code's and VASP's mean charges of an element differed by 0.01 e in the median, and by about 0.3 e at most, in perchlorates, where our DFT code's match a calculation with all the electrons."}, "notes": ["A Bader charge is not an oxidation state: in a salt it's usually smaller, and in an alloy it also counts how the atoms share the space.", "Our own script averages the atoms' charges, and gives any maximum of the density on a bond between two like atoms of a non-metal or metalloid to those atoms.", "Electrons between the atoms, as in an electride, count as an atom's unless the density has a maximum there.", "The values leave out spin–orbit coupling."], "caution": "The crystal's structure or ground state is in some doubt; see the notes after the results.", "values": {"mean_charges_e": {"Pb": 0.71, "Sb": -0.75, "Br": -0.67}, "mean_basin_volumes_Å3": {"Pb": 29.3, "Sb": 37.8, "Br": 35.9}}, "structure": {"cell": {"a": 4.554, "c": 22.083}, "sites": [["Pb", "6c", 0, 0, 0.2577], ["Sb", "3a", 0, 0, 0], ["Br", "3b", 0, 0, 0.5]], "relaxed_in": "r²SCAN+rVV10", "starting_structure": "a calculated one from the Alexandria database"}, "ground_state": {"method": "r²SCAN+rVV10", "program": "our DFT code", "energy_above_hull_meV_per_atom": 0, "magnetic_order": "none"}, "notes_on_the_results": {"notes": ["The remaining notes are on the crystal's structure and ground state.", "The ground state's bands, in r²SCAN+rVV10, touch or overlap only slightly, and that functional can close a real gap.", "Spin–orbit coupling takes the ground state's density of states at the Fermi level from 0.00 to 0.03 per eV per atom."]}, "run_times": {"this_property": ["Our DFT code, r²SCAN+rVV10 single point with Bader charges (4 atoms, 1,728 k-points): 29 s on 4 vCPUs (Intel Xeon)."]}}